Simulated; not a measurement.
{"formula": "Pb2(SO4)F2", "space_group": "C2/c", "property": "doping limits", "method": {"name": "r²SCAN supercells of the charged native defects, at one k-point, corrected for their size, and set against HSE06's band edges", "program": "VASP 6.6.1, with our DFT code for the band edges and the permittivity, and pydefect 0.10.1 for the correction", "known_error": "Where two crystals' limits differed by 0.75 eV or more, the one with the lower value had reached the higher measured carrier density in 26 of 26 p-type pairs, mostly against three oxides, and 36 of 47 n-type ones, and in wide gaps the limits can be too hopeful by 0.7 eV or more."}, "notes": ["The limits are from vacancies of Pb, S, O and F; the vacancy of a whole SO₄ ion; interstitial Pb, S, O and F; the antisites F on O, F on Pb, F on S, O on Pb, O on S, Pb on F, Pb on O, S on F, S on O and O on F. Net charges are in brackets, with any spin. With its electrons paired, each is taken at its usual charges, or, if it has none, at growing charges of both signs, up to one that is too great for it, and beyond 4 only as far as its ions' full charges lead. Unpaired electrons are tried where one of those states has a level for them. A listed state needn't be the defect's stable one anywhere in the gap, and at a high charge may include carriers that the host traps beside it. No molecular ion was calculated as an interstitial. The supercell has 54 atoms, and its images lie 9.6 Å apart. There, at one mean-value k-point, away from Γ, VASP relaxed 151 defect structures with PBEsol, and then, with r²SCAN, each defect's best at each charge that it held. A relaxation stops, often at its first step in the second functional, once it is predicted to gain under 4 meV more in the first or 8 meV in the second, and that gain is counted. One that runs out of steps may have up to 50 meV left. The size correction (after Kumagai and Oba) uses a static permittivity of 20 to 40 by axis.", "A limit is the Fermi level at which the first of these native defects costs nothing, and says nothing of whether a dopant dissolves or is shallow. The growth may be as rich in F as the element is at 0 K, and isn't limited by the hot gas.", "The remaining notes are on the crystal's structure and ground state.", "The gap in r²SCAN is typically 20 to 30% too narrow, by our tests.", "With spin–orbit coupling a gap in r²SCAN is usually too narrow, so it needn't be nearer the real one than the gap without."], "structure": {"cell": {"a": 14.317, "b": 4.434, "c": 8.643, "beta": 107.91}, "sites": [["Pb", "8f", 0.155, -0.0118, 0.0765], ["S", "4e", 0, 0.5463, 0.25], ["O", "8f", -0.0054, 0.2562, 0.6077], ["O", "8f", 0.0899, 0.3609, 0.2874], ["F", "8f", 0.2471, 0.4677, 0.1209]], "relaxed_in": "r²SCAN", "starting_structure": "a measured one from the Crystallography Open Database"}, "values": {"host_band_gap_eV": 5.05, "p_type_limit_above_valence_band_eV": 0.79, "n_type_limit_below_conduction_band_eV": null, "growth_for_these_limits": "the best for each doping"}, "ground_state": {"method": "r²SCAN", "program": "our DFT code", "energy_above_hull_meV_per_atom": 0, "magnetic_order": "none"}, "notes_on_the_results": {"notes": ["Aligned by the mean electrostatic potential, HSE06's valence-band top lies 0.54 eV below r²SCAN's, and its conduction-band bottom 0.25 eV above r²SCAN's, whose gap is 4.26 eV with the supercell's settings. These values leave out spin–orbit coupling, which narrows the ground state's gap by 0.52 eV. The chemical potentials are bounded by the crystal's competing phases, calculated in our DFT code with r²SCAN at 0 K, and by O₂ at 1000 K and 1 bar, with free energies from CODATA and the NIST-JANAF tables. Any lower form of its own formula is ignored.", "p-type limit: 0.79 eV, counted from the valence-band top into the gap. With the Fermi level there, the SO₄ vacancy (2+) and F on O (+) cost nothing. This is in the growth that favours p-type doping most, with chemical potentials, counted from the elements at 0 K, of −3.01 eV for Pb, −2.11 eV for S, −1.10 eV for O and −2.35 eV for F, in equilibrium with O₂ gas at 1000 K and 1 bar and solid PbSO₄.", "In that growth, with the Fermi level at the valence-band top, the formation energies, in the order in which the donors would pin it, are −1.58 eV for the SO₄ vacancy (2+), −0.79 eV for F on O (+), −1.24 eV for the O vacancy (2+), −0.52 eV for the F vacancy (+), −0.16 eV for Pb on O (4+), 0.06 eV for Pb on F (3+), 1.84 eV for S on F (5+), 1.14 eV for Pb on O (3+, spin 1/2), 1.55 eV for interstitial Pb (4+), 2.64 eV for S on O (6+), 3.20 eV for S on F (7+), 0.98 eV for interstitial Pb (2+), 2.00 eV for S on F (4+, spin 1/2), 2.79 eV for S on O (5+, spin 1/2), 3.52 eV for interstitial S (6+), 2.40 eV for interstitial S (4+), 2.43 eV for S on O (4+), 2.30 eV for S on F (3+), 2.80 eV for interstitial S (3+, spin 1/2), 3.05 eV for S on O (3+, spin 1/2), 2.16 eV for Pb on O (2+), 2.54 eV for Pb on F (2+, spin 1/2), 2.60 eV for S on O (2+), 3.44 eV for S on F (2+, spin 1/2), 1.75 eV for interstitial F (+), 5.81 eV for O on S (3+, spin 1/2), 2.03 eV for the SO₄ vacancy (+, spin 1/2), 2.51 eV for the O vacancy (+, spin 1/2), 6.30 eV for O on S (2+, spin 1), 3.75 eV for S on O (+, spin 1/2), 4.19 eV for S on F (+), 5.30 eV for Pb on O (+, spin 1/2) and 6.69 eV for O on S (+, spin 1/2). Where a defect costs more at a greater charge, by these energies it never takes that charge with the Fermi level in the gap. For a lower form of interstitial Pb (4+), interstitial Pb (+), F on S (+), F on S (3+), O on S (4+) and Pb on F (+) there is only a rough estimate from PBEsol, by which each would pin the Fermi level later. Around the SO₄ vacancy (2+), its 8 nearest Pb (at first 3.59 to 3.94 Å away) move about 0.1 Å outwards, and its 2 nearest S (at first 4.34 Å away) move by under 0.05 Å on average, counted from where the ion's middle was.", "n-type limit: not settled, since the whole cell rearranged around one form of interstitial O (2−), one form of F on Pb (3−), F on S (7−) and O on Pb (4−), which might pin first. The structures that did settle put it at 2.07 eV or more, counted from the conduction-band bottom into the gap. With the Fermi level at that value, the Pb vacancy (2−) and O on F (−) cost nothing. This is with chemical potentials, counted from the elements at 0 K, of −0.89 eV for Pb, −0.45 eV for S, −2.06 eV for O and −3.39 eV for F, in equilibrium with solid PbF₂ from the Materials Project and solid PbS from the Materials Project.", "In that growth, with the Fermi level at the conduction-band bottom, the formation energies, in the order in which the acceptors would pin it, are −4.14 eV for the Pb vacancy (2−), −2.07 eV for O on F (−), −5.43 eV for F on Pb (3−), −1.60 eV for interstitial F (−), −1.42 eV for S on F (−), −2.19 eV for S on O (2−), −1.29 eV for interstitial O (2−), −0.68 eV for the F vacancy (2−, spin 1/2), −0.60 eV for F on Pb (2−, spin 1/2), 0.04 eV for the F vacancy (−), 0.11 eV for O on Pb (2−), 0.24 eV for S on O (−, spin 1/2), 0.48 eV for interstitial O (−, spin 1/2), 2.27 eV for O on S (3−, spin 1/2), 2.53 eV for F on S (3−), 5.23 eV for F on S (2−, spin 1/2), 5.70 eV for O on S (2−), 3.69 eV for F on Pb (−), 3.96 eV for O on Pb (−, spin 1/2), 8.56 eV for F on S (−, spin 1) and 9.73 eV for O on S (−, spin 1/2). For the S vacancy (6−), F on S (5−), F on S (4−), O on S (4−), O on S (6−), O on S (8−), Pb on F (−), Pb on F (3−), Pb on F (2−), Pb on O (2−), Pb on O (4−) and S on O (4−) there is only a rough estimate from PBEsol, by which each would pin the Fermi level later. Around the Pb vacancy (2−), its 4 nearest F (at first 2.47 to 2.63 Å away) move about 0.2 Å outwards, and its 4 nearest O (at first 2.54 to 2.84 Å away) move by up to 0.3 Å outwards.", "HSE06 often falls short in a gap this wide. DD-RSH-CAM, a hybrid whose exact exchange follows the crystal's screening in r²SCAN, puts the band edges 6.5 eV apart, by our DFT code and without spin–orbit coupling. In oxides that is often 0.5 eV or more too wide. With its edges in place of HSE06's, the same defects would give a p-type limit of 1.77 eV. In our tests on four oxides and nitrides, published n-type limits lay within about 0.2 eV of DD-RSH-CAM's, and three p-type ones between the two hybrids'.", "Interstitial Pb (3+), interstitial S (5+), F on Pb (+), O on Pb (2+), O on Pb (+), S on F (6+) and S on O (8+) are left out, since each doesn't hold that charge here, and takes electrons from the valence band or from distant atoms. S on F (3−) is left out, since it doesn't hold that charge here, and gives electrons to the conduction band or to distant atoms. Whether a defect holds a charge was tested only in PBEsol or r²SCAN, so a state that is left out might be held with the Fermi level between r²SCAN's band edge and HSE06's. A hole or an electron in a wide orbital that is made of a band's own states is taken to move with that band's edge from r²SCAN to HSE06. The formation energies above include that change, which is 1.08 eV for interstitial S (6+), 0.54 eV for S on O (3+, spin 1/2) and 0.54 eV for S on O (5+, spin 1/2)."]}, "run_times": {"this_property": ["Our DFT code, r²SCAN single point (18 atoms, 36 k-points): 10 s on 4 vCPUs (AMD EPYC).", "Our DFT code, r²SCAN single point (18 atoms, 144 k-points): 8 s on 16 vCPUs (AMD EPYC).", "Our DFT code, HSE06 single point with band energies (18 atoms, 30 k-points, bands at 3 k-points): 94 s on 16 vCPUs (AMD EPYC).", "Our DFT code, r²SCAN single point with band energies (18 atoms, 80 k-points, bands at 4 k-points): 16 s on 4 vCPUs (AMD EPYC).", "Our DFT code, r²SCAN DFPT Γ-point phonons, permittivity and Born charges with their ground state (18 atoms, 36 k-points, further k-points of its own for the field's response): 27 s on 16 vCPUs (AMD EPYC).", "pydefect, finite-size charge corrections, 211 runs: 2 to 4 s each on 4 vCPUs, summing to 8.0 min.", "Our DFT code, r²SCAN DFPT permittivity and Born charges with their ground state (18 atoms, 36 k-points, further k-points of its own for the field's response): 12 s on 16 vCPUs (AMD EPYC).", "Our DFT code, RPA@r²SCAN dielectric matrix at one q-point with its ground state (18 atoms, 3 k-points, 1,089 empty bands, 150 eV screening cutoff): 20 s on 16 vCPUs (AMD EPYC).", "Our DFT code, DD-RSH-CAM single point (18 atoms, 30 k-points): 55 s on 16 vCPUs (AMD EPYC).", "Our DFT code, DD-RSH-CAM's screened stand-in single point with band energies (18 atoms, 30 k-points, bands at 3 k-points): 90 s on 16 vCPUs (AMD EPYC).", "Its runs, timed or not, include those on the perfect crystal, and any on an element, but not those behind its hull of competing phases."]}}